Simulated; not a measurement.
{"formula": "NaHfO(PO4)", "space_group": "C2/c", "property": "band gap", "method": {"name": "HSE06, without phonons or spin–orbit coupling, but for the values that name the coupling", "program": "dft"}, "notes": ["HSE06's band edges were sought on its k-mesh, at points where the ground state's bands lie at or near their edges, and where its own levels pointed to a narrower gap. So a place that symmetry doesn't fix is usually taken from those bands, and is only rough.", "The change that spin–orbit coupling makes to the gap is from HSE06 made self-consistent with it.", "Coordinates of k are in the reciprocal axes of the conventional cell."], "structure": {"cell": {"a": 6.913, "b": 8.696, "c": 7.433, "beta": 115.38}, "sites": [["Na", "4e", 0, 0.3312, 0.25], ["Hf", "4a", 0, 0, 0], ["P", "4e", 0, 0.6754, 0.25], ["O", "4e", 0, 0.0799, 0.25], ["O", "8f", 0.0874, 0.2228, 0.6312], ["O", "8f", 0.176, 0.4315, 0.8941]], "relaxed_in": "r²SCAN", "starting_structure": "a calculated one from the Alexandria database"}, "values": {"band_gap_eV": 6.39, "gap_type": "indirect, but nearly direct", "valence_top_at": "near k = (0.61, 0, 0)", "conduction_bottom_at": "Γ", "least_direct_gap_eV": 6.41, "least_direct_gap_at": "Γ", "band_gap_with_spin_orbit_eV": 6.37, "least_direct_gap_with_spin_orbit_eV": 6.39}, "ground_state": {"method": "r²SCAN", "program": "dft", "energy_above_hull_meV_per_atom": 17, "band_gap_eV": 5.18, "band_gap_with_spin_orbit_eV": 5.15, "magnetic_order": "none"}, "notes_on_the_results": {"on_the_method": {"known_error": "In our tests on 19 crystals other than halides to which it gave over 6 eV, HSE06 missed the measured gap, mostly an edge of absorption, by 0.65 eV on average, and was usually too narrow."}}, "run_times": {"this_property": ["HSE06 single point with band energies, 2 runs (16 atoms): 11 s (3×3×3 k-mesh, bands at 1 k-point) and 13 s (30 k-points, bands at 4 k-points) on 16 vCPUs (Intel Xeon).", "HSE06+SOC single point with band energies (16 atoms, 3×3×3 k-mesh, bands at 1 k-point): 66 s on 16 vCPUs (Intel Xeon).", "Together these used 24 vCPU-minutes."]}}